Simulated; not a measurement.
{"formula": "AuAsSe", "space_group": "P2_1/c", "property": "effective masses", "method": {"name": "r²SCAN+rVV10 without spin–orbit coupling or phonons, as the bare bands' conductivity masses, averaged over each edge's carriers at 300 K", "program": "The DFT code and BoltzTraP2 26.3.1", "known_error": "In our tests against HSE06 with spin–orbit coupling, r²SCAN's mean masses were 8% off for the electrons of 12 semiconductors and 13% off for the holes of nine, which were mostly too light."}, "notes": ["The layers lie in the ab plane.", "A carrier's mass is the harmonic mean over directions.", "The distance to the next band is the least at one k-point, among the states within 0.1 eV of the edge.", "Spin–orbit coupling on its heavy atoms can change the masses markedly.", "Coordinates of k are in the reciprocal axes of the conventional cell.", "The remaining notes are on the crystal's structure and ground state.", "The crystal lies 21 meV per atom above another structure of this formula, one from our own calculations in space group Pbca."], "caution": "The crystal's structure or ground state is in some doubt; see the notes after the results.", "structure": {"cell": {"a": 5.953, "b": 5.761, "c": 8.699, "beta": 109.8}, "sites": [["Au", "4e", 0.241, 0.0111, 0.2474], ["As", "4e", 0.1863, 0.0969, 0.8501], ["Se", "4e", 0.312, 0.608, 0.1516]], "relaxed_in": "r²SCAN+rVV10", "starting_structure": "a calculated one from the Alexandria database"}, "values": {"electron_mass_mₑ": 0.31, "electron_masses_by_direction_mₑ": {"along b": 0.2, "at 20° from [101]": 0.26, "at 2° from [10−1]": 0.93}, "electron_mass_within_layers_mₑ": 0.28, "electron_density_of_states_mass_mₑ": 0.55, "effective_density_of_conduction_states_at_300_K_per_cm3": 1e+19, "conduction_bottom_at": "near k = (0.5, 0.3, 0)", "distance_to_the_next_conduction_band_eV": 0.34, "hole_mass_mₑ": 0.82, "hole_masses_by_direction_mₑ": {"at 5° from [10−1]": 0.63, "along b": 0.82, "at 17° from [101]": 1.2}, "hole_mass_within_layers_mₑ": 0.79, "hole_density_of_states_mass_mₑ": 1.7, "effective_density_of_valence_states_at_300_K_per_cm3": 5.3e+19, "valence_top_at": "near k = (0.4, 0, 0.02)", "distance_to_the_next_valence_band_eV": 0.01}, "ground_state": {"method": "r²SCAN+rVV10", "program": "dft", "energy_above_hull_meV_per_atom": 21, "magnetic_order": "none"}, "notes_on_the_results": {"notes": ["The remaining notes are on the crystal's structure and ground state.", "At its size, the gap in r²SCAN+rVV10 is typically 20 to 40% too narrow, by our tests, and can be under half the real one."]}, "run_times": {"this_property": ["r²SCAN+rVV10 single point with band energies, 6 runs (12 atoms, 90 k-points): from 12 s (bands at 63 k-points) to 24 s (bands at 320 k-points) on 16 vCPUs (AMD EPYC), summing to 2.0 min.", "r²SCAN+rVV10 single point with band energies (12 atoms, 90 k-points, bands at 2 k-points): 20 s on 4 vCPUs (AMD EPYC).", "BoltzTraP2, band interpolation and Boltzmann transport (12 atoms, 6 bands, 723 irreducible k-points): 34 s on 4 vCPUs (AMD EPYC).", "Together these used 35 vCPU-minutes."]}}